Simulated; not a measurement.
{"fragment": "CH2C(O)CHCCH", "formula": "C5H4O", "face": "NiAl(100)", "about": "Part of a network of reactions for the thermal atomic layer deposition of NiAl on itself. The slab was cut from the crystal at rev-vdW-DF2's lattice (a = 2.881 Å), and is 8.6 Å thick, with its lowest 57% of atoms held and Al outermost. In rev-vdW-DF2 its surface energy is 26% above that of the lowest face that was tried, (110), at chemical potentials midway between those of the film's equilibria with its two neighbouring solids. In rev-vdW-DF2's tests of this slab with Cl, CO and an adatom, a finer k-mesh than the energies' moved an energy of adsorption by up to 0.02 eV (1.4%), a wider cell (where the site was the same) by 0.007 eV (0.4%), and more held layers by 0.03 eV (1.9%), where the percentages are of those energies' mean size.", "method": "Plane-wave PAW DFT. rev-vdW-DF2 made the structures and vibrations, from starts that learned potentials proposed, and r²SCAN+rVV10, optB88-vdW and RPBE are single points on those structures. optB88-vdW is close kin to rev-vdW-DF2, so their agreement shows little, and RPBE has no dispersion, so it binds large fragments too weakly. A star marks what is adsorbed. Each fragment is alone in its cell on a clean face, where a film that grows is crowded and rough. Energies are electronic, with no zero-point energy unless they say so. The slab is Al48Ni36, with its lowest 48 atoms held, in a cell of 1.00 nm² by 25 Å, with a dipole correction. Its k-mesh is 2×2 shifted for structures and 3×3 shifted for energies, which are extrapolated from a Gaussian smearing of 0.2 eV. Each energy had a search for lower electronic states. rev-vdW-DF2's also tested for a magnet, and the other methods have spin only where it found one. Free molecules and solids were relaxed in rev-vdW-DF2 too, in cells and meshes of their own, and each method has one cutoff for them and the slab. Atoms count as bonded within 1.22 times the sum of their covalent radii plus 0.1 Å, and hollows of different stacking aren't told apart. Wavenumbers are with the slab held still, so by the reduced mass the stretch of a bond to one of its atoms is too low, by up to about half where that atom is much the lighter.", "search": "The learned potential PET-MAD relaxed 112 starts, which were made by docking it at random sites. It then tried 96 changes to the lowest. Another learned potential relaxed 144 more starts. DFT relaxed 2 of the proposed structures.", "known_errors": ["Against 9 binding energies of H, O and small molecules on Ru, Rh and Ir, derived from measurements, the mean absolute error was 0.33 eV (29% of the mean size) in rev-vdW-DF2, 0.49 (43%) in r²SCAN+rVV10, 0.33 (29%) in optB88-vdW and 0.29 (25%) in RPBE. In rev-vdW-DF2, all of them were too strong. RPBE's error is mostly that of NH₃ and two alkanes, which it binds too weakly or not at all. In rev-vdW-DF2, 7 differences between them of over 0.2 eV (0.61 on average) were 25% off, and 100% had the right sign. So rev-vdW-DF2 missed our pass mark (0.2 eV and 25%, with differences under 50% off and 85% right in sign). Trends between faces are barely tested. No measured case had a halogen, a precursor or a large ligand, or was on Mo or a compound.", "A random 75 early fragments were searched again, about three times as hard and from another seed. In rev-vdW-DF2 that found a state over 0.1 eV lower (3% of a mean formation energy) in 6 of them, by at most 0.8 eV. The larger ones among them had had about 50 to 65 starts on PET-MAD, where later ones have 112."], "first_starts_that_became_something_else_on_PET-MAD": {"CH2C(O)CCCH* + H*": 3, "cyclo[C(CH)CH2C(O)CH]*": 1, "cyclo[C(O)CH(CCH)CH2]*": 1}, "formation_energy_eV": {"reaction": "5 CH4(g) + H2O(g) → CH2C(O)CHCCH* + 9 H2(g)", "rev-vdW-DF2": 3.25, "r²SCAN+rVV10": 3.81, "optB88-vdW": 3.04, "RPBE": 5.12, "range": "2.08 eV, 55% of their mean size (0.77 eV without RPBE)", "signs": "agree"}, "in_rev-vdW-DF2": {"bonded": "C to 2 Al (×2); C to 1 Al (×2); O to 2 Al", "bonds_to_the_slab_Å": {"C1–Al(s)": [2.04, 2.12], "C3–Al(s)": [2.03, 2.35], "C4–Al(s)": [2.31], "C7–Al(s)": [2.15], "O10–Al(s)": [1.88, 2.38]}, "own_bonds_Å": {"C1–C3": 1.45, "C3–C4": 1.43, "C4–C6": 1.45, "C6–C7": 1.43, "C6–O10": 1.34}, "bader_charge_e": -3.38, "bader_charges_e": {"C1": -1.14, "C3": -0.76, "C4": -0.31, "C6": 0.57, "C7": -0.49, "O10": -1.38}, "work_function_eV": {"clean": 4.22, "with_it": 3.95}, "largest_move_of_a_slab_atom_Å": 0.24, "wavenumbers_cm-1": "123 157 206 278 299 333 361 420 441 470 557 604 647 682 714 773 870 916 982 1029 1070 1170 1268 1285 1361 1434 2949 2995 3000 3075", "poses_and_their_eV_above_it_on_the_structures_mesh": [["C to 2 Al (×2); C to 1 Al (×2); O to 2 Al", 0.0], ["C to 2 Al (×2); C to 1 Al (×2); O to 1 Al", 0.32]], "structure_Å": "C1 0.00 0.00 1.51; H2 0.50 -0.01 2.50; C3 -1.26 0.71 1.42; C4 -1.63 1.92 2.08; H5 -0.96 2.47 2.76; C6 -3.01 2.36 2.00; C7 -3.42 3.72 2.16; H8 -4.45 3.87 2.48; H9 -2.70 4.37 2.67; O10 -3.89 1.48 1.52; Al(s) 1.30 0.83 0.07; Al(s) -0.13 -1.47 0.10; Al(s) -2.61 0.16 0.02; Al(s) -1.07 2.49 -0.09; Al(s) -3.40 4.20 0.07; Al(s) -4.98 1.73 0.01"}, "run_times": ["a search for a fragment's poses with the learned potential PET-MAD (94 atoms): 567 s on 16 vCPUs (Intel Xeon).", "relaxations with a learned potential, and not DFT (94 atoms): 28 s on one shared H100.", "rev-vdW-DF2 relaxation of a slab, 3 runs (84 to 94 atoms): 53 to 209 s each on 16 vCPUs (AMD EPYC, Intel Xeon).", "rev-vdW-DF2 single point on a slab, with a search for lower electronic states, 3 runs (84 to 94 atoms): 25 to 875 s each on 16 vCPUs (AMD EPYC, Intel Xeon).", "r²SCAN+rVV10 single point on a slab, with a search for lower electronic states, 2 runs (84 to 94 atoms): 214 to 250 s each on 16 vCPUs (Intel Xeon).", "optB88-vdW single point on a slab, with a search for lower electronic states, 2 runs (84 to 94 atoms): 37 to 72 s each on 16 vCPUs (AMD EPYC, Intel Xeon).", "RPBE single point on a slab, with a search for lower electronic states, 2 runs (84 to 94 atoms): 58 to 67 s each on 16 vCPUs (Intel Xeon).", "rev-vdW-DF2 force constants of an adsorbate by finite differences in the DFT code, 2 runs (94 atoms): 325 to 726 s each on 16 vCPUs (AMD EPYC, Intel Xeon)."]}